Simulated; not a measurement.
{"formula": "K2La2O(BO3)2", "space_group": "P2_1/c", "property": "relaxed structure and formation energy", "method": {"name": "r²SCAN", "program": "dft", "known_error": "On oxides and halides in our tests, it missed measured formation enthalpies by 0.07 eV per atom and volumes by 1% on average. Its competing phases and elements may have used any of our builds. Put on one zero, their energies agreed within 0.13 meV per atom in nine of ten, but about one magnetic run in fifty ended in another state."}, "notes": ["A learned potential took the relaxation's first steps, and DFT finished it. No distortion of lower symmetry was looked for, except any that an order of spins or orbitals brings, so the crystal may be unstable against one.", "The hull is built from a list of measured and predicted phases of these elements, in the same method. Most of those were relaxed by a learned potential and then loosely by DFT, which in a few left the potential's cell as it was.", "A label such as K1 counts that element's sites, in the structure's order.", "Our list of phases has no other structure of this formula, so none was compared.", "The gap in r²SCAN is typically 20 to 30% too narrow, by our tests."], "structure": {"cell": {"a": 11.423, "b": 6.699, "c": 10.832, "beta": 117.26}, "sites": [["K", "4e", 0.0327, 0.0624, 0.2647], ["K", "4e", 0.1173, 0.7445, 0.0549], ["La", "4e", 0.321, 0.0824, 0.9142], ["La", "4e", 0.4802, 0.5463, 0.1795], ["B", "4e", 0.1941, 0.2469, 0.0879], ["B", "4e", 0.3029, 0.6536, 0.8537], ["O", "4e", 0.121, 0.1496, 0.9641], ["O", "4e", 0.1406, 0.1525, 0.6605], ["O", "4e", 0.1988, 0.7455, 0.8585], ["O", "4e", 0.332, 0.2424, 0.1388], ["O", "4e", 0.3495, 0.0327, 0.4118], ["O", "4e", 0.3659, 0.7491, 0.287], ["O", "4e", 0.4731, 0.6193, 0.5978]], "relaxed_in": "r²SCAN", "before_relaxation": {"source": "a calculated one from the Materials Project", "space_group": "P2_1/c", "cell": {"a": 11.505, "b": 6.733, "c": 10.916, "beta": 117.12}, "sites": [["K", "4e", 0.0323, 0.0617, 0.2648], ["K", "4e", 0.1176, 0.7448, 0.055], ["La", "4e", 0.3222, 0.0823, 0.9151], ["La", "4e", 0.4813, 0.5461, 0.1803], ["B", "4e", 0.1949, 0.2472, 0.0884], ["B", "4e", 0.3037, 0.6541, 0.8545], ["O", "4e", 0.1222, 0.1503, 0.9644], ["O", "4e", 0.1416, 0.153, 0.6615], ["O", "4e", 0.1994, 0.7459, 0.8594], ["O", "4e", 0.3329, 0.2426, 0.1388], ["O", "4e", 0.3507, 0.0326, 0.4122], ["O", "4e", 0.3663, 0.7479, 0.2871], ["O", "4e", 0.4731, 0.6198, 0.5977]]}}, "values": {"formation_energy_eV_per_atom": -2.998, "energy_above_hull_meV_per_atom": 0, "cohesive_energy_eV_per_atom": 6.22, "band_gap_eV": 4.78, "gap_is_direct": false, "least_direct_gap_eV": 4.79, "density_g_per_cm3": 4.41, "volume_Å3_per_atom": 14.17, "magnetic_order": "none", "dimensions_of_bonding": 3, "is_polar": false, "nearest_neighbours_Å": {"B–O": 1.36, "La–O": 2.37, "K–O": 2.67}, "neighbours": {"K1": "7 O (6 at 2.67 to 2.85 and 1 at 3.22 Å)", "K2": "7 O at 2.68 to 2.98 Å", "La1": "8 O at 2.37 to 2.78 Å [1 more O at 3.26 Å]", "La2": "8 O at 2.40 to 2.64 Å", "B1 and B2": "3 O at 1.36 to 1.41 Å", "O1, O2 and O3": "1 B at 1.36 to 1.38 Å, 1 La at 2.58 to 2.62 Å and 4 K at 2.67 to 2.98 Å", "O4": "1 B at 1.41 Å and 3 La (1 at 2.52, 1 at 2.55 and 1 at 2.61 Å)", "O5": "1 B at 1.39 Å, 3 La (1 at 2.56, 1 at 2.60 and 1 at 2.64 Å) and 1 K at 3.22 Å", "O6": "1 B at 1.39 Å, 3 La (1 at 2.51, 1 at 2.57 and 1 at 2.78 Å) and 1 K at 2.80 Å", "O7": "4 La at 2.37 to 2.48 Å"}, "shortest_distances_of_other_pairs_Å": {"La–B": 2.93, "K–B": 3.03, "K–K": 3.34, "La–La": 3.62, "K–La": 3.72}, "lowest_mixture_of_other_formulas": [{"formula": "K3La(BO3)2", "space_group": "Pnnm", "share_of_atoms": 0.615, "formation_energy_eV_per_atom": -2.656, "structure_is_by_analogy": true}, {"formula": "La26O27(BO3)8", "space_group": "P1", "share_of_atoms": 0.242, "formation_energy_eV_per_atom": -3.533, "structure_is_from": "the Materials Project"}, {"formula": "LaBO3", "space_group": "Pnma", "share_of_atoms": 0.142, "formation_energy_eV_per_atom": -3.343, "structure_is_from": "the Materials Project"}], "energy_above_that_mixture_meV_per_atom": -32}, "notes_on_the_results": {"notes": ["Through its 8 O, La1 shares edges with 5 La and 2 B, and corners with 2 La and 2 B. Through its 8 O, La2 shares faces with 2 La, edges with 5 La and 1 B, and corners with 2 La and 4 B. Through its 3 O, B1 shares an edge with 1 La, and corners with 3 La. Through its 3 O, B2 shares edges with 2 La, and corners with 3 La. That count leaves out K.", "The formation energy is relative to bcc K, double hcp La, α-rhombohedral B and O₂ molecules.", "The relaxed crystal is itself among the listed phases, one from the Materials Project, and the Materials Project or the COD lists a sample in its space group.", "No moments survive from a start with parallel spins.", "The band gap is indirect, from the zone-boundary point k = (0.5, 0, 0) to Γ. The least direct gap lies at Γ. Here k is in the reciprocal axes of the conventional cell."]}, "run_times": {"relaxation_and_ground_state": ["The learned potential PET-MAD, first guess at the structure, which DFT may not use (52 atoms): 24 s on 4 vCPUs (AMD EPYC).", "r²SCAN single point, 2 runs (52 atoms): 3 s (60 k-points) and 3 s (18 k-points, spin-polarised) on one H100 GPU.", "r²SCAN relaxation (52 atoms, 18 k-points, 7 steps): 4 s on one H100 GPU.", "r²SCAN single point with band energies, 2 runs (52 atoms, 18 k-points): 22 s (bands at 21 k-points) and 45 s (bands at 59 k-points) on 16 vCPUs (AMD EPYC).", "Together these used 19 vCPU-minutes and 11 s of an H100."]}}